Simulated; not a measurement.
{"formula": "Sc13Sn2", "space_group": "P-1", "property": "orbital make-up of the electronic states", "method": {"name": "r²SCAN, with Löwdin's projections of the states", "program": "our DFT code", "known_error": "In our tests on 61 crystals, our DFT code and VASP agreed within 0.05 eV on a centre and 1 point on a share nine times in ten, but another choice of orbitals often changes a share by 10 to 60% of itself, and typically moves a centre by 0.1 eV, or by 0.3 for an early metal's d and 0.7 for a metal's p."}, "notes": ["Our DFT code projects the states on free atoms' orbitals, made orthogonal by Löwdin's method, and our own script averages over energy, so counts and shares are approximate.", "A shell's centre is the mean energy of the middle 80% of its filled states, over all its element's atoms, and its marks are the means around their 10% and 90% points. Its count includes its share of the bonds, so a formally empty shell has one too.", "Energies are from the Fermi level, and states are counted down to −17 eV. A shell may have gaps between its marks, so its centre is a mean and needn't be a level. Weight in a distant band can pull a mark far out, and the centre too.", "Densities of states are of both spins, and are converged to about 5%, except beside narrow peaks and in dips. Those at the Fermi level are averaged over about 0.1 eV, so beside a steep edge they take in its tail.", "The rest of the states lies in shells that aren't named, such as most elements' outer s, or in no orbital, as between the atoms. Most metals' empty p shells aren't projected on, so their neighbours' counts and shares take in part of that weight.", "The d shell of Sc is wide enough to take in part of the neighbours' states, so its weight in the filled states and at the Fermi level can be too high.", "These states are calculated without spin–orbit coupling, which would split Sn 5p."], "caution": "The crystal's structure or ground state is in some doubt; see the notes after the results.", "values": {"filled_shells": {"Sc 3d": {"electrons_per_atom": 1.8, "centre_eV": -0.96, "lower_mark_eV": -2.6, "upper_mark_eV": -0.2}, "Sn 5s": {"electrons_per_atom": 1.4, "centre_eV": -7.86, "lower_mark_eV": -8.4, "upper_mark_eV": -5.2}, "Sn 5p": {"electrons_per_atom": 3.5, "centre_eV": -2.57, "lower_mark_eV": -4.0, "upper_mark_eV": -1.0}}, "states_at_the_fermi_level_per_eV_per_atom": 1.05, "mean_states_per_eV_per_atom_in_ranges_from_the_fermi_level": {"−1.5 to 0 eV": 1.04, "−0.3 to 0 eV": 1.1, "0 to 0.3 eV": 1.11, "0 to 1.5 eV": 1.38}, "shares_at_the_fermi_level_percent": {"Sc 3d": 84, "Sn 5p": 2, "the rest": 13}, "states_at_the_fermi_level_per_eV_per_atom_of_its_element": {"Sc 3d": 1.02, "Sn 5s": 0.012, "Sn 5p": 0.19}}, "structure": {"cell": {"a": 6.27, "b": 7.887, "c": 8.153, "alpha": 67.34, "beta": 78.1, "gamma": 82.77}, "sites": [["Sc", "1a", 0, 0, 0], ["Sc", "2i", 0.1238, 0.4842, 0.7511], ["Sc", "2i", 0.206, 0.2182, 0.1596], ["Sc", "2i", 0.2679, 0.928, 0.5887], ["Sc", "2i", 0.3107, 0.6561, 0.9782], ["Sc", "2i", 0.3647, 0.4175, 0.3865], ["Sc", "2i", 0.4709, 0.1475, 0.7895], ["Sn", "2i", 0.0582, 0.7712, 0.3781]], "relaxed_in": "r²SCAN", "starting_structure": "a calculated one from the Alexandria database"}, "ground_state": {"method": "r²SCAN", "program": "our DFT code", "energy_above_hull_meV_per_atom": 78, "magnetic_order": "antiferromagnetic", "kind_of_order_is_decided_in_this_method": false}, "notes_on_the_results": {"notes": ["Within 1.5 eV of the Fermi level the density of states, per eV and atom and averaged over about 0.1 eV, is highest (1.63) at +1.05 eV. Within 1.5 eV of the Fermi level it is lowest (0.78) at −1.20 eV.", "The remaining notes are on the crystal's structure and ground state.", "The magnetic order is undecided, since the lowest states are too close to rank with confidence. DFT often gives a metal weak moments that the real one lacks, so this one's may not be real."]}, "run_times": {"this_property": ["Our DFT code, r²SCAN single point with density of states (30 atoms, 80 k-points, 504-point k-mesh for the density of states, spin-polarised): 16 min on 16 vCPUs (AMD EPYC)."]}}